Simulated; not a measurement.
{"formula": "ScInS3", "space_group": "P2_1/m", "property": "lattice thermal conductivity", "of": {"temperature_K": 300}, "method": {"name": "the phonons' Boltzmann equation with three-phonon, four-phonon and isotope scattering, and wave-like tunnelling between branches, on forces from r²SCAN+rVV10", "program": "The DFT code, phono3py 4.13 and FourPhonon 1.3, with our own scripts for the force constants", "known_error": "In our test of r²SCAN+rVV10 near 300 K on 14 crystals of layers or chains, and none of molecules, it was typically a factor of 1.4 from the measured value, and mostly too high."}, "notes": ["The crystal is taken as perfectly ordered, and any mixing of its elements on one kind of site, as in a solid solution, would usually lower the conductivity, and greatly if their masses differ widely.", "The conductivity is a mean over directions, for the perfect lattice as it is at 0 K, whether or not that survives to this temperature.", "The force constants were fitted to the forces in 142 randomly displaced supercells, with Born charges found by perturbation theory with r²SCAN.", "Across weak bonds the value is the least sure: in three layered crystals, other random supercells moved it by 11 to 24%, and the ratio of the best direction to the worst by up to 37%.", "The strongest bonds set the cubic forces' share, which says little of a loosely held atom.", "The carriers' medians are weighted by the heat that each mode carries, and that of the free path needn't be the product of the other two. These medians follow whichever modes still carry the heat, so more scattering can raise them.", "The carriers' speed along a direction is only its part that way, and the figures that name no direction are of the mean.", "Branches are counted from the lowest at each wavevector.", "The phonons' mesh has 945 wavevectors, and a listed mode's share of the heat is that of all its equivalent wavevectors together. The modes nearest Γ also stand for the longer waves that the mesh misses, so their shares, and those of the lowest frequencies, depend on the mesh. The four-phonon rates are sampled at random, so the lifetime and share of a mode that is scattered mostly that way can be far off.", "Tunnelling between branches is in the conductivity, and is left out of the shares of the heat and of the medians.", "An element's sites are numbered in the order in which the structure lists them.", "Wavevectors q are in the reciprocal axes of the conventional cell.", "The remaining notes are on the crystal's structure and ground state.", "The gap in r²SCAN+rVV10 is typically 20 to 30% too narrow, by our tests."], "caution": "Some of these results are doubtful; see the notes after them.", "structure": {"cell": {"a": 6.499, "b": 3.853, "c": 9.941, "beta": 99.94}, "sites": [["Sc", "2e", 0.0118, 0.25, 0.1623], ["In", "2e", 0.5109, 0.25, 0.702], ["S", "2e", 0.1509, 0.25, 0.7251], ["S", "2e", 0.3126, 0.25, 0.3809], ["S", "2e", 0.7738, 0.25, 0.9316]], "relaxed_in": "r²SCAN+rVV10", "starting_structure": "a calculated one from the Alexandria database"}, "values": {"conductivity_W_per_m_K": 1.9, "conductivity_by_axis_W_per_m_K": {"a": 1.7, "b": 3.2, "c": 0.89}, "principal_conductivities_W_per_m_K": [0.86, 1.8, 3.2], "isotopically_pure_conductivity_W_per_m_K": 1.9, "conductivity_in_100_nm_grains_W_per_m_K": 1.5, "conductivity_by_axis_within_one_100_nm_grain_W_per_m_K": {"a": 1.2, "b": 2.5, "c": 0.66}, "frequency_below_which_heat_is_carried_in_100_nm_grains_cm-1": {"50%": 59, "90%": 227}, "percent_of_heat_by_the_lowest_three_branches_in_100_nm_grains": 43, "lattice_thermal_diffusivity_mm2_per_s": 1.3, "isochoric_heat_capacity_MJ_per_m3_K": 1.53, "heat_carriers": {"median_free_path_nm": 17, "median_speed_km_per_s": 2.0, "median_lifetime_ps": 7.7, "percent_of_heat_capacity_that_carries_half_the_heat": 1.1}, "heat_carriers_along_the_best_direction": {"median_speed_km_per_s": 1.8, "median_lifetime_ps": 5.4, "percent_of_heat_capacity_that_carries_half_the_heat": 1.4}, "heat_carriers_along_the_worst_direction": {"median_speed_km_per_s": 1.3, "median_lifetime_ps": 13, "percent_of_heat_capacity_that_carries_half_the_heat": 0.28}, "frequency_below_which_heat_is_carried_cm-1": {"50%": 43, "90%": 191}, "percent_of_heat_by_frequency_cm-1": {"0 to 50": 53, "50 to 100": 27, "100 to 150": 8, "150 to 200": 3, "200 to 250": 3, "250 to 300": 3, "over 300": 3}, "percent_of_heat_by_branch": {"1": 13, "2": 28, "3": 13, "4": 15, "5": 5, "6": 4, "7 to 30": 22}, "modes_that_carry_the_most_heat": [{"branch": 2, "at": "q = (0, 1/15, 0)", "equivalent_wavevectors": 2, "frequency_cm-1": 16, "speed_km_per_s": 2.7, "lifetime_ps": 140, "percent_of_heat": 4.3}, {"branch": 2, "at": "q = (1/9, 0, 0)", "equivalent_wavevectors": 2, "frequency_cm-1": 14, "speed_km_per_s": 2.6, "lifetime_ps": 110, "percent_of_heat": 3.0}, {"branch": 2, "at": "q = (1/9, 1/15, 0)", "equivalent_wavevectors": 4, "frequency_cm-1": 22, "speed_km_per_s": 2.6, "lifetime_ps": 55, "percent_of_heat": 2.6}, {"branch": 4, "at": "q = (1/9, 1/15, 0)", "equivalent_wavevectors": 4, "frequency_cm-1": 38, "speed_km_per_s": 4.2, "lifetime_ps": 20, "percent_of_heat": 2.4}, {"branch": 2, "at": "q = (0, 0, 1/7)", "equivalent_wavevectors": 2, "frequency_cm-1": 10, "speed_km_per_s": 2.4, "lifetime_ps": 100, "percent_of_heat": 1.8}, {"branch": 1, "at": "q = (0, 1/15, 0)", "equivalent_wavevectors": 2, "frequency_cm-1": 10, "speed_km_per_s": 1.9, "lifetime_ps": 120, "percent_of_heat": 1.7}, {"branch": 2, "at": "q = (1/9, 1/15, −1/7)", "equivalent_wavevectors": 4, "frequency_cm-1": 23, "speed_km_per_s": 2.7, "lifetime_ps": 33, "percent_of_heat": 1.5}, {"branch": 2, "at": "q = (2/9, 1/15, −1/7)", "equivalent_wavevectors": 4, "frequency_cm-1": 33, "speed_km_per_s": 2.9, "lifetime_ps": 32, "percent_of_heat": 1.4}], "heat_capacity_weighted_anharmonic_linewidth_percent_of_frequency": 4.3, "cubic_forces_at_classical_thermal_displacements_percent_of_harmonic": 19, "four_phonon_percent_of_heat_carrying_phonons_scattering": 26, "tunnelling_percent_of_conductivity": 10}, "ground_state": {"method": "r²SCAN+rVV10", "program": "dft", "energy_above_hull_meV_per_atom": 77, "magnetic_order": "none"}, "notes_on_the_results": {"notes": ["The direction of the lowest principal value lies 10° from c.", "The conductivity would be 42% higher without four-phonon scattering, and 2% lower in the relaxation-time approximation.", "Our own correction for the longest sound waves, which phono3py's mesh samples poorly, gives 11% of the conductivity.", "The grains' walls are taken to scatter every phonon. The conductivity in grains includes 0.19 W/(m K) of tunnelling, which was calculated again with the walls' scattering added to the modes' widths. The values by axis within one grain include tunnelling.", "Tunnelling isn't calculated again for the mean values without four-phonon scattering and with one isotope of each element, but is held at 0.19 W/(m K).", "By the fitted force constants, the lowest optical mode at Γ is 28 cm⁻¹, with 59% of its kinetic energy on In and 35% on S (15% on S2 and 14% on S1); and the lowest mode of the waves that double the cell, at q = (0, 0, 1/2), is 27 cm⁻¹, with 57% of its kinetic energy on In and 34% on S (15% on S2 and 12% on S1). Under 40 cm⁻¹ the fit can be off by tens of cm⁻¹, and can hide a weak instability. A mode can be low because its atoms are heavy, so these shares needn't show which atom is held most loosely.", "At 300 K its phonons are strongly damped. Heat then also shifts their frequencies, which is left out, and can change the value by a third or more.", "A separate calculation of its harmonic spectrum, by frozen waves, found no imaginary mode at its own wavevectors.", "The remaining notes are on the crystal's structure and ground state.", "Another structure of this formula, one from Alexandria in space group Cmc2_1, lies 24 meV per atom below the crystal."]}, "run_times": {"this_property": ["Drawing of randomly displaced supercells: 1 s on 4 vCPUs (AMD EPYC).", "r²SCAN+rVV10 single point, 146 runs: from 7 s (30 atoms, 12 k-points) to 30 s (50 atoms, 24 k-points) on 16 vCPUs (AMD EPYC), summing to 31 min.", "r²SCAN DFPT permittivity and Born charges with their ground state (10 atoms, 60 k-points, further k-points of its own for the field's response): 26 s on 16 vCPUs (AMD EPYC).", "phono3py and FourPhonon, phonon Boltzmann transport with three-phonon scattering and randomly sampled four-phonon processes, after a fit of force constants to given forces (10 atoms, 945 three-phonon q-points): 7.7 min on 16 vCPUs (AMD EPYC).", "Together these used 10 vCPU-hours."]}}